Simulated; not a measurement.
{"formula": "Rb2Tl3PuO6", "space_group": "C2/m", "property": "effective masses", "method": {"name": "r²SCAN without spin–orbit coupling or phonons, as the bare bands' conductivity masses, averaged over each edge's carriers at 300 K", "program": "The DFT code and BoltzTraP2 26.3.1", "known_error": "We have no test on magnets or on bands as narrow as its electrons', whose masses depend strongly on the functional, and whose real carriers often hop as small polarons."}, "notes": ["A carrier's mass is the harmonic mean over directions.", "The distance to the next band is the least at one k-point, among the states within 0.1 eV of the edge.", "A density-of-states mass is that of one band with both spins which would hold as many carriers.", "The moments are held in their order, which a real crystal may have lost at 300 K. Another order, even of nearly the same energy, can halve or double a heavy mass.", "In reality an actinide's 5f bands are much changed by spin–orbit coupling and by correlation, which are left out, so the figures for any edge that is made of them are only a rough guide.", "The remaining notes are on the crystal's structure and ground state.", "A partly filled 5f shell has several states in r²SCAN, and a calculation can end in one that is up to 0.1 eV per atom above the lowest, with another gap and another ranking of the magnetic orders.", "r²SCAN puts the filled 5f levels of plutonium too high and the empty ones too low, so the real gap may be much wider than r²SCAN's, as it was by 1.5 to 2 eV in our tests of three dioxides.", "With spin–orbit coupling a gap in r²SCAN is usually too narrow, so it needn't be nearer the real one than the gap without.", "r²SCAN can choose the wrong magnetic order, or give one to a crystal that really has none."], "caution": "The crystal's structure or ground state is in some doubt; see the notes after the results.", "values": {"electron_mass_mₑ": 3.2, "electron_masses_by_direction_mₑ": {"along b": 2.8, "at 15° from [101]": 2.8, "at 12° from [10−1]": 4.8}, "electron_density_of_states_mass_mₑ": 1.8, "effective_density_of_conduction_states_at_300_K_per_cm3": 5.9e+19, "conduction_bottom_at": "Γ", "distance_to_the_next_conduction_band_of_its_spin_eV": 0.03, "distance_to_the_conduction_bottom_of_the_other_spin_eV": 0.13, "hole_mass_mₑ": 1.2, "hole_masses_by_direction_mₑ": {"along b": 0.8, "at 3° from the normal to the ab plane": 1.5, "at 3° from a": 1.9}, "hole_density_of_states_mass_mₑ": 1.2, "effective_density_of_valence_states_at_300_K_per_cm3": 3.3e+19, "valence_top_at": "Γ", "distance_to_the_next_valence_band_of_its_spin_eV": 0.55, "distance_to_the_valence_top_of_the_other_spin_eV": 0.01}, "structure": {"cell": {"a": 6.749, "b": 12.048, "c": 6.352, "beta": 108.84}, "sites": [["Rb", "4g", 0, 0.1717, 0], ["Tl", "2c", 0, 0, 0.5], ["Tl", "4h", 0, 0.3516, 0.5], ["Pu", "2b", 0, 0.5, 0], ["O", "4i", 0.3279, 0, 0.2379], ["O", "8j", 0.1839, 0.3863, 0.1761]], "relaxed_in": "r²SCAN", "starting_structure": "a calculated one from the Alexandria database"}, "ground_state": {"method": "r²SCAN", "program": "dft", "energy_above_hull_meV_per_atom": 25, "magnetic_order": "ferromagnetic", "kind_of_order_is_decided_in_this_method": false}, "notes_on_the_results": {"notes": ["The remaining notes are on the crystal's structure and ground state.", "The ground state's moments on plutonium are the spins alone, without the orbital moments that spin–orbit coupling brings. The real moments on plutonium, and their order, may be quite different, or they may vanish.", "The magnetic order is undecided, since the lowest states are too close to rank with confidence.", "The gap depends on the order: in r²SCAN and on the same k-points, another state, with opposed spins and no net moment, has a gap that is 0.05 eV wider."]}, "run_times": {"this_property": ["r²SCAN single point with band energies, 5 runs (12 atoms, 192 k-points, spin-polarised): from 39 s (bands at 76 k-points) to 2.1 min (bands at 320 k-points) on 16 vCPUs (Intel Xeon), summing to 5.7 min.", "BoltzTraP2, band interpolation and Boltzmann transport (12 atoms, 8 bands, 370 irreducible k-points): 9 s on 4 vCPUs (Intel Xeon).", "Together these used 91 vCPU-minutes."]}}